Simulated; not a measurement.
{"formula": "HgSnSe", "space_group": "P3m1", "property": "band gap", "method": {"name": "HSE06, without phonons or spin–orbit coupling, but for the values that name the coupling", "program": "dft", "known_error": "In our tests HSE06 closed several narrow gaps, of up to 0.3 eV, and an optical one of 0.75 eV. A zero can also be false where the real crystal has a lower symmetry."}, "notes": ["The calculation keeps the crystal's symmetry, so it could miss a gap that needs orbitals or charges to order, or atoms to pair."], "caution": "The crystal's structure or ground state is in some doubt; see the notes after the results.", "structure": {"cell": {"a": 4.23, "c": 5.324}, "sites": [["Hg", "1a", 0, 0, 0], ["Sn", "1b", "1/3", "2/3", 0.3514], ["Se", "1c", "2/3", "1/3", 0.6195]], "relaxed_in": "r²SCAN+rVV10", "starting_structure": "a calculated one from the Alexandria database"}, "values": {"band_gap_eV": 0.0, "band_gap_with_spin_orbit_eV": 0.0}, "ground_state": {"method": "r²SCAN+rVV10", "program": "dft", "energy_above_hull_meV_per_atom": 82, "band_gap_eV": 0.0, "band_gap_with_spin_orbit_eV": 0.0, "magnetic_order": "none"}, "notes_on_the_results": {"notes": ["The valence and conduction bands overlap, by at least 0.14 eV.", "When HSE06 is made self-consistent with spin–orbit coupling, any gap is still under 0.05 eV.", "The remaining notes are on the crystal's structure and ground state.", "Another structure of this formula, one from Alexandria in space group Cmme, lies 39 meV per atom below the crystal.", "The ground state's bands, in r²SCAN+rVV10, touch or overlap only slightly, and that functional can close a real gap.", "Spin–orbit coupling takes the ground state's density of states at the Fermi level from 0.13 to 0.15 per eV per atom."]}, "run_times": {"this_property": ["HSE06 single point with band energies (3 atoms, 240 k-points, bands at 5 k-points): 44 s on 16 vCPUs (AMD EPYC).", "HSE06+SOC single point with band energies (3 atoms, 240 k-points, bands at 3 k-points): 2.1 min on 16 vCPUs (AMD EPYC).", "Together these used 46 vCPU-minutes."]}}